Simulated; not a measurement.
{"property": "hyperfine couplings of a paramagnetic defect, as ESR and ENDOR would see them", "host": "zinc-blende GaAs", "formula": "GaAs", "defect": "Ga on a site of As next to S on a site of As", "symbol": "Ga_As–S_As", "charge": 0, "spin_S": "1/2", "method": "Every coupling is calculated by DFT, and not measured, in the plane-wave PAW program VASP 6.6.1 (a patched build), with the tensors as in Szász, Hornos, Marsman and Gali (Phys. Rev. B 88, 075202). Each is under its method's name: the screened hybrid HSE06; DD-PBE0, an unscreened hybrid with a share of 1/ε∞ = 0.086 of exact exchange (with ε∞ from r²SCAN in our DFT code); the meta-GGA r²SCAN; or the GGA PBEsol. With less exact exchange a trapped carrier tends to spread further. The cell has 216 sites, on r²SCAN's lattice from our DFT code, with one mean-value k-point, a cutoff of 280 eV and the PAW files As_GW, Ga_GW and S_GW. The starting structure and the spin came from an earlier search over sites, shapes and spins, in r²SCAN and HSE06 in our DFT code. HSE06 relaxed it at that spin, aiming at forces under 0.05 eV/Å. Each method was then made self-consistent at that one structure and spin, from HSE06's orbitals. To show the one k-point's error, which is probably smaller in the hybrids, PBEsol was also run on a 2×2×2 Monkhorst–Pack mesh. It leaves out the frozen core's polarisation at As, Ga and S. No quadrupole coupling is given for Ga, as the field gradient there depends too much on the PAW file or on spin–orbit coupling. The calculation is scalar-relativistic, with no spin–orbit coupling, and so has no g shift and no orbital term. It has no vibrations either. Nuclear spins, moments and abundances are from EasySpin's table, after Stone (IAEA INDC(NDS)-0658 and 0650).", "lab_check": "For nuclei other than transition-metal guests' own, the method passed its check against 73 measured couplings of 45 centres: HSE06's median error in a coupling's size was 7%, with 65 within 30%. DD-PBE0's was 7%, r²SCAN's 10% and PBEsol's 19%. HSE06's median error in 16 measured quadrupole couplings' sizes was 8%, and 58 of 71 centres had the point group of their source's model. Signs weren't checked, and many of the measured values were read from abstracts or from others' tables. Another 8 measured centres have no finished calculation.", "known_error": "In tests in HSE06 on a few centres, the largest coupling of the atom with the most spin changed by up to 7% in a cell twice as large (5 centres, in SiC, AlN, Si₃N₄ and HfO₂), by up to 3% with a higher cutoff and finer grids (9 centres), and by under 1% when relaxed further (10). In the first two of those tests, weaker couplings changed by up to 11% and 6%. All of those were at the Γ point. For five more centres in smaller cells of InGaZnO₄, In₂O₃ and ZnO, three of them at a mean-value point, the higher cutoff and finer grids changed none by over 4%. In narrower gaps the spin reaches further, and the errors are larger: for Se⁺ in Si, in PBEsol, 512 sites on a mesh changed the nearest Si's coupling by about 20%, and a weaker one by over a factor of two. Each PAW file was tested on a few small radicals or free ions, against all-electron X2C in PySCF in the same functional, with the coupling's operator by our own code. Each isotope below has VASP's error in a for the worst test with s-like spin, and for the worst with pure p or d spin, whose a comes from polarisation alone, where there was such a test. Those errors are percentages of the all-electron HSE06 value, and a positive one lies on the side away from zero. With p or d spin, much of r²SCAN's and PBEsol's difference from HSE06 in a is this error in the core's treatment, so b and the atoms' spins compare the functionals more fairly. The field gradients weren't tested in that way. Quadrupole couplings of B, Zn, Ga, Ge and In may be somewhat off. Searching 61 defects again, with three times the random moves, found a lower state at 7 of their 183 stable charges (4%).", "definitions": "Couplings are for H = S·A·I, with the state's whole spin S, and include the sign of the isotope's magnetic moment. The isotropic part a is the contact term. The axial part b is half of the dipolar principal value of largest size, so an axial tensor has a + 2b along its axis and a − b across it. At g = 2, 28.0 MHz splits a line by 1 mT. Vzz is the electric field gradient's principal value of largest size, and η is |Vxx − Vyy|/|Vzz|. In the methods other than HSE06, b and Vzz are from the principal values whose axes lie nearest to HSE06's. An atom's spin is the net spin, in electrons, of all the space that is nearer to it than to any other atom, so a vacancy's is shared among its neighbours. The parts by angular momentum are those within its PAW sphere, which misses much of a diffuse orbital and can take in some of a neighbour's. Places are in Å from the defect's middle. They and the axes are in the Cartesian frame of the primitive cell below. A small v is a vacancy.", "notes": ["In PBEsol the largest coupling of the atom with the most spin differs between the one k-point and the mesh by 20% of the larger, so the other methods' values may be rough too."], "structure_in_HSE06": {"in_words": "One Ga lies on a 4-fold site of As, with 4 Ga at 2.37 to 2.52 Å. One S lies on a 4-fold site of As, with 4 Ga at 2.43 to 2.52 Å. Those two atoms are 4.06 Å apart.", "atoms_as_element_x_y_z_spin": ["Ga 1.46 1.42 0.01 0.24", "S -1.46 -1.42 -0.01 0.00", "Ga 2.84 0.09 1.40 0.00", "Ga 0.01 0.11 -1.37 0.01", "Ga -2.85 -2.80 -1.44 0.00", "Ga 2.77 2.94 -1.36 0.07", "Ga -2.82 0.07 1.40 0.00", "Ga 0.03 -2.78 1.43 0.00", "Ga 0.03 2.98 1.36 0.21"]}, "spin_on_all_atoms_by_element": {"HSE06": {"As": 0.38, "Ga": 0.62, "S": 0.0}, "DD-PBE0": {"As": 0.42, "Ga": 0.58, "S": 0.0}, "r²SCAN": {"As": 0.41, "Ga": 0.59, "S": 0.0}, "PBEsol": {"As": 0.46, "Ga": 0.54, "S": 0.0}, "PBEsol on the mesh": {"As": 0.46, "Ga": 0.54, "S": 0.0}}, "isotopes": {"⁶⁹Ga": {"I": "3/2", "γ/2π_MHz/T": 10.248, "Q_barn": 0.171, "natural_abundance_percent": 60.108, "tests_on_radicals": {"with s-like spin": {"all_electron_a_in_HSE06_MHz": 1783, "VASP's_error_percent": {"HSE06": 1, "r²SCAN": -4, "PBEsol": 1}}, "with pure p spin": {"all_electron_a_in_HSE06_MHz": -310, "VASP's_error_percent": {"HSE06": 6, "r²SCAN": 39, "PBEsol": 2}}, "VASP's_error_in_b_in_HSE06_percent": 3}}, "³³S": {"I": "3/2", "γ/2π_MHz/T": 3.272, "Q_barn": -0.0678, "natural_abundance_percent": 0.76, "tests_on_radicals": {"with s-like spin": {"all_electron_a_in_HSE06_MHz": 230, "VASP's_error_percent": {"HSE06": 1, "r²SCAN": -3, "PBEsol": 3}}, "with pure p spin": {"all_electron_a_in_HSE06_MHz": 34.3, "VASP's_error_percent": {"HSE06": -1, "r²SCAN": -18, "PBEsol": 18}}, "VASP's_error_in_b_in_HSE06_percent": 0}}, "⁷⁵As": {"I": "3/2", "γ/2π_MHz/T": 7.315, "Q_barn": 0.314, "natural_abundance_percent": 100.0, "tests_on_radicals": {"with s-like spin": {"all_electron_a_in_HSE06_MHz": 1127, "VASP's_error_percent": {"HSE06": 2, "r²SCAN": -3, "PBEsol": 3}}, "with pure p spin": {"all_electron_a_in_HSE06_MHz": -25.0, "VASP's_error_percent": {"HSE06": 43, "r²SCAN": 218, "PBEsol": -30}}, "VASP's_error_in_b_in_HSE06_percent": 1}}}, "about_the_shells": "No symmetry was imposed on the runs. The approximate point group has those of the crystal's operations that keep the nearby atoms within 0.07 Å (0.2 Å in a flexible network, if its bonds match), and the main spins and their couplings within 15%, in HSE06 or on a mesh if one was run. Spins and tensors are averaged over it, since the supercell and its k-point often have less symmetry than the defect. Where they split like nuclei by more than that, the group found is too low. A shell is the nuclei of one element that lie about as far from the defect's middle and whose principal values match within about 5% of the largest, by symmetry or by chance. Its values are their mean, and its place, neighbours and axis are those of one of them. Only the defect's own atoms, those with the most spin and the most strongly coupled are given, and none that lies nearly as close to the defect's image in the next cell. The values are for one frozen structure, whose spin can be gathered on fewer atoms than ESR finds. A real centre that hops or tunnels between like distortions shows their average, and one on another of the host's sites may differ.", "approximate_point_group": "C1", "shells": [{"nucleus": "⁶⁹Ga", "count": 1, "role": "the defect's own and the one with the most spin in HSE06", "place_Å": "1.46 1.42 0.01", "neighbours": "4 Ga at 2.37 to 2.52 Å", "spin_on_each_atom": {"HSE06": 0.24, "DD-PBE0": 0.213, "r²SCAN": 0.223, "PBEsol": 0.186, "PBEsol on the mesh": 0.184}, "spin_in_its_sphere_in_HSE06": {"p": 0.204, "d": 0.012}, "isotropic_a_MHz": {"DD-PBE0": -43.9, "PBEsol": -11.1, "PBEsol on the mesh": -10.7}, "axial_b_MHz": {"HSE06": 78.3, "DD-PBE0": 70.0, "r²SCAN": 76.4, "PBEsol": 60.5, "PBEsol on the mesh": 53.0}, "principal_values_in_HSE06_MHz": [-146, -143, 90.5], "axis_of_b_in_HSE06": "-0.59 0.32 0.74"}, {"nucleus": "³³S", "count": 1, "role": "the defect's own", "place_Å": "-1.46 -1.42 -0.01", "from_the_nearest_atom_with_the_most_spin_Å": 4.06, "neighbours": "4 Ga at 2.43 to 2.52 Å", "spin_on_each_atom": {"HSE06": -0.001, "DD-PBE0": 0.0, "r²SCAN": 0.0, "PBEsol": 0.001, "PBEsol on the mesh": 0.001}, "isotropic_a_MHz": {"HSE06": -1.47, "DD-PBE0": -1.12, "r²SCAN": -1.08, "PBEsol": -0.83, "PBEsol on the mesh": -0.88}, "axial_b_MHz": {"HSE06": 0.17, "DD-PBE0": 0.23, "r²SCAN": 0.22, "PBEsol": 0.3, "PBEsol on the mesh": 0.19}, "principal_values_in_HSE06_MHz": [-1.75, -1.52, -1.14], "axis_of_b_in_HSE06": "-0.45 0.31 0.84", "quadrupole_coupling_eQVzz/h_MHz": {"HSE06": 4.78, "DD-PBE0": 4.76, "r²SCAN": 4.65, "PBEsol": 4.7, "PBEsol on the mesh": 4.2}, "η_in_HSE06": 0.15}, {"nucleus": "⁶⁹Ga", "count": 1, "place_Å": "0.03 2.98 1.36", "from_the_nearest_atom_with_the_most_spin_Å": 2.52, "neighbours": "3 As at 2.44 to 2.48 Å and 1 Ga at 2.52 Å", "spin_on_each_atom": {"HSE06": 0.208, "DD-PBE0": 0.179, "r²SCAN": 0.19, "PBEsol": 0.154, "PBEsol on the mesh": 0.141}, "spin_in_its_sphere_in_HSE06": {"s": 0.033, "p": 0.153, "d": 0.011}, "isotropic_a_MHz": {"HSE06": 459, "DD-PBE0": 395, "r²SCAN": 388, "PBEsol": 357, "PBEsol on the mesh": 325}, "axial_b_MHz": {"HSE06": 64.7, "DD-PBE0": 55.0, "r²SCAN": 61.4, "PBEsol": 45.9, "PBEsol on the mesh": 41.8}, "principal_values_in_HSE06_MHz": [588, 396, 393], "axis_of_b_in_HSE06": "-0.57 0.59 0.57"}, {"nucleus": "⁶⁹Ga", "count": 1, "place_Å": "2.77 2.94 -1.36", "from_the_nearest_atom_with_the_most_spin_Å": 2.43, "neighbours": "1 Ga at 2.43 Å and 3 As at 2.46 to 2.51 Å", "spin_on_each_atom": {"HSE06": 0.067, "DD-PBE0": 0.062, "r²SCAN": 0.061, "PBEsol": 0.055, "PBEsol on the mesh": 0.058}, "spin_in_its_sphere_in_HSE06": {"s": 0.013, "p": 0.045, "d": 0.007}, "isotropic_a_MHz": {"HSE06": 183, "DD-PBE0": 160, "r²SCAN": 164, "PBEsol": 142, "PBEsol on the mesh": 144}, "axial_b_MHz": {"HSE06": 20.6, "DD-PBE0": 18.2, "r²SCAN": 19.7, "PBEsol": 15.3, "PBEsol on the mesh": 16.1}, "principal_values_in_HSE06_MHz": [225, 165, 160], "axis_of_b_in_HSE06": "0.55 0.65 -0.53"}, {"nucleus": "⁷⁵As", "count": 1, "place_Å": "-1.35 1.47 2.77", "from_the_nearest_atom_with_the_most_spin_Å": 3.94, "neighbours": "4 Ga at 2.45 to 2.49 Å", "spin_on_each_atom": {"HSE06": 0.065, "DD-PBE0": 0.063, "r²SCAN": 0.063, "PBEsol": 0.059, "PBEsol on the mesh": 0.052}, "spin_in_its_sphere_in_HSE06": {"s": 0.003, "p": 0.033, "d": 0.001}, "isotropic_a_MHz": {"HSE06": 61.4, "DD-PBE0": 50.8, "r²SCAN": 67.3, "PBEsol": 47.3, "PBEsol on the mesh": 47.2}, "axial_b_MHz": {"HSE06": 23.4, "DD-PBE0": 22.6, "r²SCAN": 23.2, "PBEsol": 21.1, "PBEsol on the mesh": 17.9}, "principal_values_in_HSE06_MHz": [108, 39.4, 36.6], "axis_of_b_in_HSE06": "-0.68 -0.24 0.69", "quadrupole_coupling_eQVzz/h_MHz": {"HSE06": -19.1, "DD-PBE0": -18.7, "r²SCAN": -18.6, "PBEsol": -18.6, "PBEsol on the mesh": -20.3}, "η_in_HSE06": 0.91}, {"nucleus": "⁷⁵As", "count": 1, "place_Å": "4.23 1.51 -2.81", "from_the_nearest_atom_with_the_most_spin_Å": 3.95, "neighbours": "4 Ga at 2.45 to 2.51 Å", "spin_on_each_atom": {"HSE06": 0.06, "DD-PBE0": 0.06, "r²SCAN": 0.061, "PBEsol": 0.058, "PBEsol on the mesh": 0.05}, "spin_in_its_sphere_in_HSE06": {"s": 0.003, "p": 0.032, "d": 0.001}, "isotropic_a_MHz": {"HSE06": 63.7, "DD-PBE0": 52.8, "r²SCAN": 68.9, "PBEsol": 49.5, "PBEsol on the mesh": 49.7}, "axial_b_MHz": {"HSE06": 22.1, "DD-PBE0": 22.2, "r²SCAN": 22.9, "PBEsol": 21.5, "PBEsol on the mesh": 17.9}, "principal_values_in_HSE06_MHz": [108, 42.6, 40.7], "axis_of_b_in_HSE06": "-0.64 0.36 0.68", "quadrupole_coupling_eQVzz/h_MHz": {"HSE06": -12.9, "DD-PBE0": -13.2, "r²SCAN": -13.0, "PBEsol": -13.1, "PBEsol on the mesh": -11.2}, "η_in_HSE06": 0.9}, {"nucleus": "⁶⁹Ga", "count": 1, "caution": "Some of these results are doubtful; see the notes after them.", "place_Å": "2.84 0.09 1.40", "from_the_nearest_atom_with_the_most_spin_Å": 2.37, "neighbours": "1 Ga at 2.37 Å and 3 As at 2.46 to 2.47 Å", "spin_on_each_atom": {"HSE06": 0.002, "DD-PBE0": 0.003, "r²SCAN": 0.002, "PBEsol": 0.005, "PBEsol on the mesh": 0.014}, "spin_in_its_sphere_in_HSE06": {"s": -0.004, "p": -0.004, "d": 0.005}, "isotropic_a_MHz": {"HSE06": -60.0, "DD-PBE0": -50.6, "r²SCAN": -43.1, "PBEsol": -41.6, "PBEsol on the mesh": -18.4}, "axial_b_MHz": {"HSE06": 0.48, "DD-PBE0": 0.24, "r²SCAN": 0.43, "PBEsol": 0.02, "PBEsol on the mesh": 3.1}, "principal_values_in_HSE06_MHz": [-60.8, -60.0, -59.0], "notes_on_the_results": {"caution": ["Between the one k-point and the mesh, PBEsol differs by over a third in this shell's largest hyperfine coupling, so every method is rough there."]}}, {"nucleus": "⁶⁹Ga", "count": 1, "place_Å": "0.01 0.11 -1.37", "from_the_nearest_atom_with_the_most_spin_Å": 2.38, "neighbours": "1 Ga at 2.38 Å, 2 As at 2.47 to 2.49 Å and 1 S at 2.52 Å", "spin_on_each_atom": {"HSE06": 0.014, "DD-PBE0": 0.015, "r²SCAN": 0.014, "PBEsol": 0.016, "PBEsol on the mesh": 0.016}, "spin_in_its_sphere_in_HSE06": {"s": -0.003, "p": 0.007, "d": 0.005}, "isotropic_a_MHz": {"HSE06": -53.5, "DD-PBE0": -42.2, "r²SCAN": -33.6, "PBEsol": -31.5, "PBEsol on the mesh": -31.5}, "axial_b_MHz": {"HSE06": 5.66, "DD-PBE0": 5.25, "r²SCAN": 5.76, "PBEsol": 4.77, "PBEsol on the mesh": 4.27}, "principal_values_in_HSE06_MHz": [-60.4, -57.9, -42.2], "axis_of_b_in_HSE06": "0.74 0.62 0.27"}], "agreement_between_methods": {"about": "Each is against HSE06. The overlap is 1 − Σ|s − s′|/Σ(|s| + |s′|) over all atoms, and is 1 where their spins are the same. The counts and the mean are over the shells above that have a principal value of 5 MHz or more in HSE06, and the mean is of the changes' sizes, in the principal value whose axis lies nearest to that of HSE06's largest.", "DD-PBE0": {"overlap_of_the_atoms'_spins": 0.94, "shells_with_the_same_sign_of_a": "7 of 7", "same_strongest_shell": true, "mean_change_in_the_largest_principal_value_percent": 15}, "r²SCAN": {"overlap_of_the_atoms'_spins": 0.95, "shells_with_the_same_sign_of_a": "7 of 7", "same_strongest_shell": true, "mean_change_in_the_largest_principal_value_percent": 16}, "PBEsol": {"overlap_of_the_atoms'_spins": 0.87, "shells_with_the_same_sign_of_a": "7 of 7", "same_strongest_shell": true, "mean_change_in_the_largest_principal_value_percent": 29}}, "host_crystal": {"space_group": "F-43m", "primitive_cell_Å": ["2.8340 -2.8341 0.0000", "-2.8340 0.0000 -2.8340", "2.8340 2.8341 0.0000"], "supercell_matrix": [[3, 6, 3], [3, 0, 3], [3, 0, -3]], "nearest_image_Å": 17}, "run_times": ["a rough start in PBEsol or PBEsol+U, an HSE06 relaxation, and the couplings in HSE06 and then in the three other methods, and in PBEsol on a mesh, in VASP (216 atoms): 6,545 s on 32 vCPUs (AMD EPYC)."]}